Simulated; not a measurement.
{"formula": "BiNbO4", "space_group": "Cmc2_1", "property": "relaxed structure and formation energy", "method": {"name": "r²SCAN", "program": "dft", "known_error": "On oxides and halides in our tests, it missed measured formation enthalpies by 0.07 eV per atom and volumes by 1% on average. Its competing phases and elements may have used any of our builds. Put on one zero, their energies agreed within 0.13 meV per atom in nine of ten, but about one magnetic run in fifty ended in another state."}, "notes": ["A learned potential took the relaxation's first steps, and DFT finished it. No distortion of lower symmetry was looked for, except any that an order of spins or orbitals brings, so the crystal may be unstable against one.", "The values with spin–orbit coupling rest on a further run, with no atom moved. All the others leave it out. In our tests on four compounds of Pb, formation energies lay 0.12 eV per atom below measured enthalpies on average without the coupling, and 0.03 below with it.", "The hull is built from a list of measured and predicted phases of these elements, in the same method. Most of those were relaxed by a learned potential and then loosely by DFT, which in a few left the potential's cell as it was.", "In our tests the cohesive energies of 22 transition metals missed by 0.4 eV per atom on average, and a compound carries its elements' errors in proportion.", "Without spin–orbit coupling, which lowers free atoms of Tl, Pb, Bi and Po, the cohesive energy is too high.", "A label such as O1 counts that element's sites, in the structure's order.", "The formation energy is relative to rhombohedral Bi, bcc Nb and O₂ molecules.", "With spin–orbit coupling a gap in r²SCAN is usually too narrow, so it needn't be nearer the real one than the gap without."], "values": {"formation_energy_eV_per_atom": -2.279, "energy_above_hull_meV_per_atom": 25, "cohesive_energy_eV_per_atom": 5.63, "band_gap_eV": 2.76, "gap_is_direct": false, "least_direct_gap_eV": 3.15, "density_g_per_cm3": 7.28, "volume_Å3_per_atom": 13.91, "magnetic_order": "none", "formation_energy_with_spin_orbit_eV_per_atom": -2.197, "band_gap_with_spin_orbit_eV": 2.61, "least_direct_gap_with_spin_orbit_eV": 3.13, "dimensions_of_bonding": 3, "is_polar": true, "nearest_neighbours_Å": {"Nb–O": 1.85, "Bi–O": 2.26}, "neighbours": {"Bi": "7 O (4 at 2.26 to 2.33 and 3 at 2.62 to 2.79 Å)", "Nb": "6 O at 1.85 to 2.20 Å [NbO₆ octahedron, uneven bonds, angles 80 to 103°]", "O1": "2 Nb at 1.98 Å (164° apart) and 1 Bi at 2.79 Å", "O2": "1 Nb at 2.20 Å and 3 Bi (1 at 2.26 and 2 at 2.33 Å)", "O3": "1 Nb at 1.95 Å and 3 Bi (1 at 2.27 and 2 at 2.62 Å)", "O4": "2 Nb at 1.85 and 2.03 Å (151° apart)"}, "shortest_distances_of_other_pairs_Å": {"Bi–Nb": 3.41, "Nb–Nb": 3.76, "Bi–Bi": 3.85}, "lowest_mixture_of_other_formulas": [{"formula": "Bi4Nb2O11", "space_group": "P-1", "share_of_atoms": 0.708, "formation_energy_eV_per_atom": -2.01, "structure_is_by_analogy": true}, {"formula": "Nb2O5", "space_group": "C2/c", "share_of_atoms": 0.292, "formation_energy_eV_per_atom": -2.889, "structure_is_from": "the Materials Project"}], "energy_above_that_mixture_meV_per_atom": -13}, "measured": ["Measured on BiNbO4 (phase not stated): band gap 2.6 eV.", "Measured on BiNbO4 (P-1): band gap 3.36 eV (powder, diffuse reflectance).", "Measured on BiNbO4 (phase not stated): density 7.297 g/cm³ (from XRD lattice parameters).", "Measured on NbBiO4 (P-1): optical gap 3.36 eV (at an unstated temperature, by diffuse reflectance, on a polycrystal).", "Measured on NbBiO4 (Pnna): optical gap 3.08 eV (at an unstated temperature, by diffuse reflectance, on a polycrystal).", "Measured on NbBiO4 (P-1): volume 13.55 Å³/atom (diffraction)."], "structure": {"cell": {"a": 3.915, "b": 15.102, "c": 5.645}, "sites": [["Bi", "4a", 0, 0.1923, 0], ["Nb", "4a", 0, 0.4178, 0.0448], ["O", "4a", 0, 0.0933, 0.5827], ["O", "4a", 0, 0.3008, 0.2763], ["O", "4a", 0, 0.3242, 0.8064], ["O", "4a", 0, 0.4804, 0.3631]], "relaxed_in": "r²SCAN", "before_relaxation": {"source": "a calculated one from the Open Quantum Materials Database", "space_group": "Cmc2_1", "cell": {"a": 3.943, "b": 15.039, "c": 5.599}, "sites": [["Bi", "4a", 0, 0.1886, 0], ["Nb", "4a", 0, 0.4177, 0.0411], ["O", "4a", 0, 0.0928, 0.5759], ["O", "4a", 0, 0.2985, 0.2697], ["O", "4a", 0, 0.3267, 0.7896], ["O", "4a", 0, 0.4736, 0.3763]]}}, "notes_on_the_results": {"notes": ["Through its 7 O, Bi shares edges with 6 Bi and 3 Nb, and corners with 2 Nb. Through its 6 O, Nb shares edges with 3 Bi, and corners with 2 Bi and 4 Nb (Nb–O–Nb 151 to 164°).", "The crystal lies 25 meV per atom above another structure of this formula, a measured one (COD 1532718) in space group Pnna. That structure has a formation energy of −2.304 eV per atom and 14.0 Å³ per atom, and is listed with 24 atoms in its primitive cell. On its own mesh of k-points, that structure's gap is 3.5 eV in r²SCAN.", "No moments survive from a start with parallel spins.", "The band gap is indirect, from a point near k = (0.46, 0.05, 0.04) to Γ. The least direct gap lies at a point near k = (0, 0.02, 0.17). Here k is in the reciprocal axes of the conventional cell.", "Without spin–orbit coupling, a wide gap in r²SCAN of an oxide of Bi is typically within about 10% of the measured edge of absorption."]}, "run_times": {"relaxation_and_ground_state": ["r²SCAN single point, 3 runs (12 atoms): from 5 s (36 k-points) to 15 s (48 k-points, spin-polarised) on 4 vCPUs (AMD EPYC), summing to 30 s.", "r²SCAN relaxation (12 atoms, 48 k-points, 7 steps): 21 s on 4 vCPUs (AMD EPYC).", "r²SCAN single point with band energies, 4 runs (12 atoms, 48 k-points): from 9 s (bands at 21 k-points) to 12 s (bands at 103 k-points) on 4 vCPUs (AMD EPYC), summing to 40 s.", "r²SCAN+SOC single point with band energies, 2 runs (12 atoms, 36 k-points): 6 s (with a search for the band edges over many further k-points) and 12 s (bands at 11 k-points) on 16 vCPUs (AMD EPYC).", "Together these used 11 vCPU-minutes."]}}